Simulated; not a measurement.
{"material": "amorphous Al₅₃Si₃₄Y₁₃ oxide", "nominal_atomic_percent": {"Al": 19.85, "O": 62.55, "Si": 12.73, "Y": 4.87}, "how_its_cells_were_made": "The learned potential PET-MAD-S 1.6 cooled 6 melts of about 98 atoms (starting temperature 3700 to 4100 K) at 81 to 90 K/ps, with its pressure corrected to DFT's, to 45% of their starting temperature, and then to 300 K in a few ps. VASP, in r²SCAN+rVV10 without spin, then relaxed each glass's atoms and volume at 0 K. Springs kept the hot anions from pairing. So fast a quench leaves more disorder than a real glass has, and the composition may really crystallise or unmix.", "cell": "Number 3 of 6. One cell's values scatter about the glass's.", "atoms_in_the_cell": {"Al": 19, "O": 60, "Si": 12, "Y": 5}, "structure": {"method": "A learned potential's quench, last relaxed in r²SCAN+rVV10 by our DFT code.", "cubic_cell_side_angstrom": 10.828, "positions_angstrom": {"Al": [[10.58, 6.9, 4.49], [8.41, 6.86, 9.14], [0.18, 7.57, 1.25], [4.9, 1.09, 2.67], [3.66, 5.02, 1.2], [9.33, 3.63, 9.6], [8.37, 2.11, 1.28], [8.56, 0.71, 7.85], [1.11, 3.09, 8.88], [7.47, 6.44, 3.64], [8.02, 5.02, 7.34], [2.73, 9.92, 3.64], [3.92, 1.41, 8.8], [6.37, 2.34, 8.05], [2.5, 7.2, 3.12], [0.97, 5.65, 10.54], [9.67, 4.69, 1.76], [5.81, 10.09, 8.58], [5.04, 7.58, 2.56]], "O": [[5.4, 2.3, 3.89], [5.37, 2.28, 9.56], [3.71, 8.44, 3.55], [9.16, 0.77, 0.57], [9.04, 3.58, 0.53], [4.12, 7.6, 9.11], [5.32, 8.41, 0.97], [6.81, 0.53, 7.79], [2.14, 3.53, 4.45], [7.84, 6.79, 7.4], [2.29, 4.73, 0.26], [8.91, 9.68, 7.13], [10.58, 2.2, 9.67], [2.14, 9.6, 1.94], [0.34, 0.39, 2.88], [6.0, 6.11, 2.65], [0.88, 0.18, 0.15], [6.71, 5.52, 5.11], [10.63, 2.69, 4.8], [8.1, 10.03, 4.22], [7.43, 7.24, 10.5], [6.39, 4.11, 7.24], [1.42, 7.41, 10.79], [8.16, 2.42, 8.66], [5.09, 4.22, 0.57], [5.59, 8.84, 7.28], [0.69, 2.89, 7.2], [6.76, 9.69, 9.96], [6.42, 8.21, 3.77], [3.95, 4.35, 2.84], [7.73, 8.97, 1.64], [6.02, 10.63, 2.64], [4.28, 1.66, 1.12], [3.55, 0.58, 3.67], [2.56, 2.29, 9.15], [4.35, 4.25, 5.46], [2.98, 8.2, 6.81], [0.74, 7.28, 2.96], [0.12, 5.25, 4.75], [0.79, 9.47, 7.66], [4.87, 6.36, 6.87], [4.7, 1.86, 7.23], [9.79, 7.96, 9.01], [8.84, 7.25, 4.48], [8.37, 2.27, 2.99], [3.51, 6.76, 1.72], [1.9, 9.96, 5.2], [10.34, 6.01, 0.79], [9.37, 1.4, 6.43], [8.36, 5.16, 2.79], [9.8, 10.72, 9.04], [9.16, 4.07, 6.52], [10.4, 9.15, 1.35], [0.49, 7.82, 5.75], [4.19, 10.54, 9.15], [6.69, 2.37, 1.05], [0.24, 3.91, 2.48], [0.23, 4.57, 9.36], [2.77, 6.14, 4.45], [8.48, 5.08, 9.06]], "Si": [[1.56, 8.84, 6.33], [6.84, 8.59, 0.31], [4.35, 7.75, 7.54], [0.55, 3.92, 4.03], [3.3, 4.68, 4.25], [10.34, 0.76, 10.35], [7.11, 9.56, 3.03], [0.67, 10.29, 1.64], [10.1, 9.28, 8.18], [10.16, 2.85, 6.37], [5.27, 2.64, 0.31], [5.57, 5.11, 6.17]], "Y": [[9.49, 0.88, 4.1], [6.42, 3.92, 2.78], [3.79, 1.96, 5.31], [3.3, 8.65, 10.72], [7.56, 8.43, 5.93]]}}, "density": {"method": "The volume that VASP's r²SCAN+rVV10 gave after the learned potential's quench.", "known_error": "It was 4% from the measured density (root mean square) in 45 oxide glasses and dense films.", "g_per_cm3": 2.95}, "thermal_conductivity": {"method": "Calculated by the harmonic theory of Allen and Feldman, in r²SCAN+rVV10 without spin, by our plane-wave PAW DFT code. That relaxed the cell's atoms again at its volume, to 0.003 eV/Å, and found its force constants by perturbation theory, at 500 eV and Γ. They were interpolated to 4×4×4 wavevectors, with the long-ranged forces of the Born charges. A mode's diffusivity sums its couplings to the others by the heat flux, and we gave that sum's delta function a Gaussian's standard deviation of 1.5 meV, which is four spacings of the lower half of the modes. The modes have Bose–Einstein statistics, and the structure is frozen at every temperature. Anharmonicity, the long free paths of sound waves, any electrons' heat and a film's interfaces are left out.", "known_error": "It usually reads low, and it failed its check on films. For about 55 bulk oxide glasses at room temperature, it gave a median 0.8 of the measured value, and 0.65 to 1.1 for eight in ten. About a quarter of those were measured as diffusivities, which we multiplied by our own heat capacities. For 19 oxide and nitride films the median was 0.8 too, but that range was 0.5 to 1.6, and it predicted the changes between one laboratory's films no better than assuming none. In–Zn and In–Ga–Zn oxides read 0.45 to 0.75, and no oxide of Hf or Zr could be checked. Other temperatures are nearly unchecked, and the cold values can be much lower still, as Si₃N₄'s was at 100 K.", "at_300_k_w_per_m_k": 0.936, "along_x_y_and_z_at_300_k_w_per_m_k": [0.996, 0.919, 0.893], "by_temperature_w_per_m_k": {"100 K": 0.434, "150 K": 0.624, "200 K": 0.762, "250 K": 0.862, "300 K": 0.936, "400 K": 1.03, "500 K": 1.09, "600 K": 1.13}}, "dielectric_response": {"method": "Perturbation theory in r²SCAN+rVV10 by our DFT code, on a shifted 2×2×2 mesh, with the ions' part from the harmonic modes at Γ. One soft mode can dominate that part in a cell.", "known_error": "These weren't themselves checked against measurements. In 356 oxide cells both constants were a median 2% above those of a method in VASP, whose static constant erred by about 25% against measured oxides. That one was 1.6 to 1.8 times too high for five of nine films with much La or Zr, and only 0.4 to 0.6 of the four highest measured constants, those of Nb₂O₅, SrTa₂O₆, LaLuO₃ and a bismuth borate.", "electronic_dielectric_constant": 2.61, "static_dielectric_constant": 7.21, "mean_born_charges_e": {"Al": 2.68, "O": -1.78, "Si": 3.16, "Y": 3.56}}, "run_times": ["r²SCAN+rVV10 relaxation, perturbation theory with a field and Allen–Feldman sums in our DFT code (96 atoms): 345 s on 16 vCPUs (AMD EPYC)."]}